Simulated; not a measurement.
{"subject": "A step of wet etching: the Si–Si bond of Si(OH)₃–SiH₂SiH₃, attacked in water by water, with 3 further water molecules", "context": "The cluster is a free molecule that stands for one site of silicon, with no lattice to hold it. The etchant is met in rinses and every aqueous bath. Clusters and etchants are crossed systematically, so this needn't be a workable etch, and one step's rate isn't a film's etch rate.", "cluster_smiles": "O[Si:1](O)(O)[SiH2:2][SiH3]", "etchant_smiles": "[OH2:3]", "numbered_atoms": "1 is the centre, 2 leaves it, and 3 or an atom like it attacks. Protons on N, O, S and halogens are free to move, so the names are of the starting forms.", "total_charge": 0, "method": {"search": "A learned potential (OrbMol-v2), with a correction for the solvent that we fitted to DFT, searched at random for the complexes, intermediates and saddles, with protons passing directly or by way of the other molecules. It kept only paths on which the named etchant breaks the named bond, though a water may bind the centre too, and which leave the cluster's other bonds whole. So an attack by another of the molecules, on another bond or on a capping group may be faster. Most of that search ran on a quicker network that we taught to copy the potential, which then refined the lowest. All structures are closed shells, so no path by way of radicals, or of the solid's own electrons and holes, was searched.", "structures_and_vibrations": "B3LYP-D4 in PySCF, in a C-PCM continuum of water with SMD's radii (but at least 2 Å for metals), then converged the lowest candidates, followed each saddle downhill to both its ends by relaxations in short steps, and gave the vibrations, by differences of its forces. Its basis is def2-SVP on H to F, and def2-TZVP on heavier atoms without the main groups' f functions, with diffuse functions on N, chalcogens and halogens. Every structure, vibration and energy here is from DFT or beyond. ", "energies": "Final energies are single points by PySCF, in the def2-TZVPD basis with density fitting, in SMD's continuum of water at 25 °C, with SMD18's radii for Br and I and at least 2 Å for each metal. Elements past Kr have def2's scalar-relativistic core potentials, and there is no other relativity, no spin–orbit coupling and no counterpoise correction. The second continuum is C-PCM, with 1.2 times the van der Waals radii (1.32 Å for H, and at least 2.4 Å for metals) and no surface tensions. The values in a vacuum are on the same structures. There most ions with two or more negative charges don't bind their last electrons, which only the basis holds in. CCSD(T) is a composite estimate of its basis limit in a vacuum, with ωB97M-V's solvation energy added: Hartree–Fock in quadruple zeta, MP2's correlation extrapolated from triple and quadruple zeta (both by PySCF), and Psi4's DLPNO-CCSD(T) less its local MP2 in triple zeta, with its normal cut-offs, but for a tight one on pairs and looser ones on triples. The bases are jun-cc-pV(n+d)Z for H, B to F and Al to Cl, cc-pwCVnZ for the d block, and aug-cc-pwCVnZ less its highest diffuse shell for the heavier p block, with core potentials from Cu on. The d block's outer cores and the heavier p block's d shells are correlated, and other cores are frozen. On 14 small reactions of ours, the local approximation was 0.014 eV (0.6% of their mean size) from canonical CCSD(T) on average, and at most 0.04 eV (3%), and bound every complex a little too weakly.", "charges_and_bond_orders": "Charges, Wiberg's bond orders (both in intrinsic atomic orbitals) and frontier levels are ωB97M-V's in SMD. Atoms are numbered by their lines in that point's own structure, and angles are in degrees.", "free_energies": "A free energy adds to each method's energy the zero-point and thermal terms of a rigid rotor and harmonic oscillator, with Grimme's free-rotor entropy for soft modes, at 1 mol/L. Each state is the lowest arrangement that was found for it, with no symmetry number or entropy of conformers, so values are for one bond. Changes of conformer and of hydrogen bonds, the moves of protons away from an intermediate's centre or within the reactants' and products' complexes, and a metal's uptake of water are all taken to be fast.", "barriers_and_rates": "The barrier is the largest rise in free energy along the path, from the separate reactants, their complex, or any intermediate that is reached before that rise's top. B3LYP-D4, with estimated thermal terms, judges which minima off the path are so reached. But where such a minimum seemed deep enough to raise the barrier, and its way in lay within about 30 kJ/mol of that top, ωB97M-V at 25 °C settles it for all methods. Every method's barrier is along the path that is lowest by ωB97M-V, which needn't be its own lowest. Rates are Eyring's, with no tunnelling or recrossing. The continuum is that of pure water at 25 °C at every temperature, which is a rough stand-in for a hot or concentrated bath, and its own entropy is counted in the energy. Bringing molecules together costs a gas's entropy here, so a barrier from the separate reactants probably grows too fast with temperature, by roughly 15 kJ/mol in 100 K, and these rates give no reliable activation energy."}, "known_errors": "These calculations missed their check against measurements, in every method. On 31 measured rates of molecules in water, ωB97M-V's barriers are 13 kJ/mol (17%) off on average, which is over a hundredfold in rate. It orders 49 of 53 clearly different pairs of molecules' rates rightly, but its differences are about as far off as the measured ones are large. Against 19 etch rates of Si, Ge and their compounds, each taken as one site's barrier, it's 27 kJ/mol (30%) off, and orders only 16 of 21 clear pairs rightly, so it doesn't predict selectivities. Its 22 activation energies are 30 kJ/mol (51%) too low on average. No molecule tested an oxidation, fluoride's attack on Si, or any bond of Si or Ge but Si–O, and nothing tested HfO₂, ZrO₂, a low-k film or any III–V compound but AlN. For Si–Si and Si–H bonds, ωB97M-V's barriers are 4 kJ/mol (5%) off on average against five etch rates of silicon, in baths with no oxidant. In our own tests, three new searches in place of the one, with an earlier and less thorough way of following them up, moved 102 barriers by 4 kJ/mol (6%) on average, 13 of them by over 10, and by at most 26. Converging and vibrating the structures again in a triple-zeta basis on every atom moved 21 smaller cases' barriers by 1.2 kJ/mol (1.4%) on average, and by at most 4. The forces leave out the grid's response. Adding it, on a finer grid, moved 34 structures' free energies by 0.3 kJ/mol on average (0.4% of a typical barrier), and by at most 3.", "separate_reactants": {"about": "The zero of every level is the cluster alone at 1 mol/L, and the etchant together with its waters at 13.8 mol/L, which is pure water's 55.3 shared among such clusters, each in the continuum.", "cluster": {"centre": "Si2", "centre's_charge": 1.58, "centre's_neighbours": [{"atoms": "Si2–Si5", "group": "SiH₂(Si), which leaves", "length_ang": 2.338, "bond_order": 0.89, "charge": 0.1}, {"atoms": "Si2–O1", "group": "OH", "length_ang": 1.652, "bond_order": 0.74, "charge": -0.91, "hydrogen_bonds_accepted": 0, "angle_from_the_leaving_atom": 114}, {"atoms": "Si2–O3", "group": "OH", "length_ang": 1.648, "bond_order": 0.73, "charge": -0.92, "hydrogen_bonds_accepted": 0, "angle_from_the_leaving_atom": 113}, {"atoms": "Si2–O4", "group": "OH", "length_ang": 1.645, "bond_order": 0.76, "charge": -0.91, "hydrogen_bonds_accepted": 0, "angle_from_the_leaving_atom": 106}], "highest_filled_eV": -9.724, "lowest_empty_eV": 0.733}, "etchant_with_its_waters": {"molecules": "4 H₂O", "highest_filled_eV": -11.552}}, "mechanism": "associative: the centre takes a new group, and the bond breaks afterwards", "lowest_path_found": [{"point": "the reactants' complex", "molecules": "Si₃H₈O₃ + 4 H₂O", "free_energy_at_25_C_kJ_per_mol": {"ωB97M-V": 9.9, "PBE0-D3(BJ)": 4.0, "r²SCAN-D4": 3.8, "LC-ωPBE-D3(BJ)": 10.0, "CCSD(T)": 10.8, "ωB97M-V in C-PCM": 13.8}, "energy_without_thermal_terms_by_ωB97M-V_kJ_per_mol": -44.1, "centre": "Si2", "centre's_charge": 1.58, "centre's_neighbours": [{"atoms": "Si2–Si5", "group": "SiH₂(Si), which leaves", "length_ang": 2.347, "bond_order": 0.86, "charge": 0.06}, {"atoms": "Si2–O1", "group": "OH", "length_ang": 1.655, "bond_order": 0.71, "charge": -0.92, "hydrogen_bonds_accepted": 1, "angle_from_the_leaving_atom": 109}, {"atoms": "Si2–O3", "group": "OH", "length_ang": 1.636, "bond_order": 0.78, "charge": -0.93, "hydrogen_bonds_accepted": 0, "angle_from_the_leaving_atom": 112}, {"atoms": "Si2–O4", "group": "OH", "length_ang": 1.641, "bond_order": 0.76, "charge": -0.93, "hydrogen_bonds_accepted": 0, "angle_from_the_leaving_atom": 112}]}, {"point": "saddle 1", "what": "Between the two ends of its descents, Si2–O10 forms.", "unstable_mode_per_cm": "99i", "that_mode_mostly_changes": ["Si2–O10"], "free_energy_at_25_C_kJ_per_mol": {"ωB97M-V": 49.5, "PBE0-D3(BJ)": 53.1, "r²SCAN-D4": 50.6, "LC-ωPBE-D3(BJ)": 53.2, "CCSD(T)": 55.0, "ωB97M-V in C-PCM": 54.8}, "energy_without_thermal_terms_by_ωB97M-V_kJ_per_mol": -1.1, "note": "By ωB97M-V, with the thermal terms, it lies under a neighbouring minimum, and so is no barrier from that side.", "centre": "Si2", "centre's_charge": 1.54, "centre's_neighbours": [{"atoms": "Si2–Si5", "group": "SiH₂(Si), which leaves", "length_ang": 2.336, "bond_order": 0.89, "charge": 0.11}, {"atoms": "Si2–O1", "group": "OH", "length_ang": 1.678, "bond_order": 0.69, "charge": -0.88, "hydrogen_bonds_accepted": 1, "angle_from_the_leaving_atom": 117}, {"atoms": "Si2–O3", "group": "OH", "length_ang": 1.702, "bond_order": 0.66, "charge": -0.94, "hydrogen_bonds_accepted": 0, "angle_from_the_leaving_atom": 101}, {"atoms": "Si2–O4", "group": "OH", "length_ang": 1.663, "bond_order": 0.72, "charge": -0.91, "hydrogen_bonds_accepted": 0, "angle_from_the_leaving_atom": 118}, {"atoms": "Si2–O10", "group": "OH₂", "length_ang": 2.289, "bond_order": 0.2, "charge": -0.76, "hydrogen_bonds_accepted": 0, "angle_from_the_leaving_atom": 84}]}, {"point": "intermediate 1", "what": "an adduct", "molecules": "Si₃H₁₀O₄ + 3 H₂O", "free_energy_at_25_C_kJ_per_mol": {"ωB97M-V": 49.9, "PBE0-D3(BJ)": 51.3, "r²SCAN-D4": 48.3, "LC-ωPBE-D3(BJ)": 51.9, "CCSD(T)": 55.6, "ωB97M-V in C-PCM": 56.4}, "energy_without_thermal_terms_by_ωB97M-V_kJ_per_mol": -4.3, "centre": "Si2", "centre's_charge": 1.54, "centre's_neighbours": [{"atoms": "Si2–Si5", "group": "SiH₂(Si), which leaves", "length_ang": 2.347, "bond_order": 0.87, "charge": 0.09}, {"atoms": "Si2–O1", "group": "OH", "length_ang": 1.689, "bond_order": 0.68, "charge": -0.88, "hydrogen_bonds_accepted": 1, "angle_from_the_leaving_atom": 119}, {"atoms": "Si2–O3", "group": "OH", "length_ang": 1.733, "bond_order": 0.62, "charge": -0.95, "hydrogen_bonds_accepted": 0, "angle_from_the_leaving_atom": 96}, {"atoms": "Si2–O4", "group": "OH", "length_ang": 1.673, "bond_order": 0.71, "charge": -0.92, "hydrogen_bonds_accepted": 0, "angle_from_the_leaving_atom": 119}, {"atoms": "Si2–O10", "group": "OH₂", "length_ang": 2.029, "bond_order": 0.32, "charge": -0.73, "hydrogen_bonds_accepted": 0, "angle_from_the_leaving_atom": 89}], "imaginary_modes_counted_as_real_per_cm": ["11i"]}, {"point": "saddle 2", "what": "Between the two ends of its descents, Si2–Si5 breaks and H12 moves from O3 to O9.", "unstable_mode_per_cm": "120i", "that_mode_mostly_changes": ["Si2–Si5"], "free_energy_at_25_C_kJ_per_mol": {"ωB97M-V": 90.2, "PBE0-D3(BJ)": 85.3, "r²SCAN-D4": 80.0, "LC-ωPBE-D3(BJ)": 104.5, "CCSD(T)": 102.8, "ωB97M-V in C-PCM": 96.8}, "energy_without_thermal_terms_by_ωB97M-V_kJ_per_mol": 33.6, "centre": "Si2", "centre's_charge": 1.8, "centre's_neighbours": [{"atoms": "Si2–Si5", "group": "SiH₂(Si), which leaves", "length_ang": 3.008, "bond_order": 0.36, "charge": -0.28}, {"atoms": "Si2–O1", "group": "OH", "length_ang": 1.666, "bond_order": 0.7, "charge": -0.87, "hydrogen_bonds_accepted": 1, "angle_from_the_leaving_atom": 83}, {"atoms": "Si2–O3", "group": "OH", "length_ang": 1.703, "bond_order": 0.61, "charge": -0.86, "hydrogen_bonds_accepted": 1, "angle_from_the_leaving_atom": 177}, {"atoms": "Si2–O4", "group": "OH", "length_ang": 1.669, "bond_order": 0.7, "charge": -0.87, "hydrogen_bonds_accepted": 1, "angle_from_the_leaving_atom": 85}, {"atoms": "Si2–O7", "group": "OH", "length_ang": 1.654, "bond_order": 0.74, "charge": -0.9, "hydrogen_bonds_accepted": 0, "angle_from_the_leaving_atom": 84}], "other_changing_bonds": [{"atoms": "O3–H12", "length_ang": 1.542, "bond_order": 0.18}, {"atoms": "O9–H12", "length_ang": 1.028, "bond_order": 0.65}], "other_imaginary_modes_counted_as_real_per_cm": ["6i"]}, {"point": "intermediate 2", "what": "an intermediate with the bond broken and a new group on the centre", "molecules": "SiH₄O₄ + Si₂H₅⁻ + H₃O⁺ + 2 H₂O", "free_energy_at_25_C_kJ_per_mol": {"ωB97M-V": 57.2, "PBE0-D3(BJ)": 51.7, "r²SCAN-D4": 44.5, "LC-ωPBE-D3(BJ)": 70.9, "CCSD(T)": 69.3, "ωB97M-V in C-PCM": 65.1}, "energy_without_thermal_terms_by_ωB97M-V_kJ_per_mol": 9.2, "centre": "Si2", "centre's_charge": 1.96, "centre's_neighbours": [{"atoms": "Si2–Si5", "group": "SiH₂(Si), which leaves", "length_ang": 4.416, "bond_order": 0, "charge": -0.31}, {"atoms": "Si2–O1", "group": "OH", "length_ang": 1.63, "bond_order": 0.77, "charge": -0.91, "hydrogen_bonds_accepted": 0, "angle_from_the_leaving_atom": 130}, {"atoms": "Si2–O3", "group": "OH", "length_ang": 1.623, "bond_order": 0.77, "charge": -0.91, "hydrogen_bonds_accepted": 0, "angle_from_the_leaving_atom": 39}, {"atoms": "Si2–O4", "group": "OH", "length_ang": 1.641, "bond_order": 0.72, "charge": -0.88, "hydrogen_bonds_accepted": 1, "angle_from_the_leaving_atom": 76}, {"atoms": "Si2–O7", "group": "OH", "length_ang": 1.642, "bond_order": 0.72, "charge": -0.89, "hydrogen_bonds_accepted": 1, "angle_from_the_leaving_atom": 114}]}, {"point": "saddle 3", "what": "Between the two ends of its descents, H11 moves from O1 to Si5 and H23 moves from O8 to O1.", "unstable_mode_per_cm": "803i", "that_mode_mostly_changes": ["Si5–H11", "O1–H11"], "free_energy_at_25_C_kJ_per_mol": {"ωB97M-V": 64.0, "PBE0-D3(BJ)": 57.6, "r²SCAN-D4": 45.6, "LC-ωPBE-D3(BJ)": 77.8, "CCSD(T)": 77.7, "ωB97M-V in C-PCM": 74.7}, "energy_without_thermal_terms_by_ωB97M-V_kJ_per_mol": 21.8, "centre": "Si2", "centre's_charge": 1.94, "centre's_neighbours": [{"atoms": "Si2–Si5", "group": "SiH₂(Si), which leaves", "length_ang": 3.993, "bond_order": 0, "charge": -0.19}, {"atoms": "Si2–O1", "group": "OH", "length_ang": 1.622, "bond_order": 0.79, "charge": -0.94, "hydrogen_bonds_accepted": 1, "angle_from_the_leaving_atom": 45}, {"atoms": "Si2–O3", "group": "OH", "length_ang": 1.647, "bond_order": 0.73, "charge": -0.89, "hydrogen_bonds_accepted": 1, "angle_from_the_leaving_atom": 149}, {"atoms": "Si2–O4", "group": "OH", "length_ang": 1.65, "bond_order": 0.71, "charge": -0.89, "hydrogen_bonds_accepted": 1, "angle_from_the_leaving_atom": 86}, {"atoms": "Si2–O7", "group": "OH", "length_ang": 1.635, "bond_order": 0.77, "charge": -0.91, "hydrogen_bonds_accepted": 0, "angle_from_the_leaving_atom": 89}], "other_changing_bonds": [{"atoms": "O1–H11", "length_ang": 1.159, "bond_order": 0.47}, {"atoms": "O1–H23", "length_ang": 1.561, "bond_order": 0.17}, {"atoms": "Si5–H11", "length_ang": 1.925, "bond_order": 0.44}, {"atoms": "O8–H23", "length_ang": 1.028, "bond_order": 0.65}]}, {"point": "the products' complex", "molecules": "SiH₄O₄ + Si₂H₆ + 3 H₂O", "free_energy_at_25_C_kJ_per_mol": {"ωB97M-V": -92.4, "PBE0-D3(BJ)": -73.7, "r²SCAN-D4": -88.2, "LC-ωPBE-D3(BJ)": -79.2, "CCSD(T)": -86.9, "ωB97M-V in C-PCM": -94.0}, "energy_without_thermal_terms_by_ωB97M-V_kJ_per_mol": -137.6, "centre": "Si2", "centre's_charge": 1.94, "centre's_neighbours": [{"atoms": "Si2–Si5", "group": "SiH₃(Si), which leaves", "length_ang": 4.337, "bond_order": 0, "charge": 0.39}, {"atoms": "Si2–O1", "group": "OH", "length_ang": 1.627, "bond_order": 0.78, "charge": -0.94, "hydrogen_bonds_accepted": 0}, {"atoms": "Si2–O3", "group": "OH", "length_ang": 1.633, "bond_order": 0.75, "charge": -0.9, "hydrogen_bonds_accepted": 0}, {"atoms": "Si2–O4", "group": "OH", "length_ang": 1.657, "bond_order": 0.7, "charge": -0.89, "hydrogen_bonds_accepted": 1}, {"atoms": "Si2–O10", "group": "OH", "length_ang": 1.627, "bond_order": 0.76, "charge": -0.93, "hydrogen_bonds_accepted": 0}]}], "barrier": {"at_25_C_kJ_per_mol": {"ωB97M-V": 90.2, "PBE0-D3(BJ)": 85.3, "r²SCAN-D4": 80.0, "LC-ωPBE-D3(BJ)": 104.5, "CCSD(T)": 102.8, "ωB97M-V in C-PCM": 96.8}, "range_over_the_methods_kJ_per_mol": 24.5, "that_range_as_percent_of_ωB97M-V's_barrier": 27, "by_ωB97M-V_it_runs": "from the separate reactants to saddle 2", "its_parts_by_ωB97M-V_kJ_per_mol": {"energy_in_a_vacuum": 40.6, "the_continuum": -7.0, "zero_point_energy": 9.5, "thermal_enthalpy": -4.5, "minus_T_times_entropy": 51.6}, "the_same_rise_by_the_structures'_B3LYP-D4_kJ_per_mol": 102.2}, "rates": [{"celsius": 25, "barrier_by_ωB97M-V_kJ_per_mol": 90.2, "log10_of_the_rate_per_second_in_pure_water": {"ωB97M-V": -3.0, "PBE0-D3(BJ)": -2.2, "r²SCAN-D4": -1.2, "LC-ωPBE-D3(BJ)": -5.5, "CCSD(T)": -5.2, "ωB97M-V in C-PCM": -4.2}}, {"celsius": 80, "barrier_by_ωB97M-V_kJ_per_mol": 100.2, "log10_of_the_rate_per_second_in_pure_water": {"ωB97M-V": -2.0, "PBE0-D3(BJ)": -1.2, "r²SCAN-D4": -0.5, "LC-ωPBE-D3(BJ)": -4.1, "CCSD(T)": -3.8, "ωB97M-V in C-PCM": -2.9}}, {"celsius": 160, "barrier_by_ωB97M-V_kJ_per_mol": 115.0, "log10_of_the_rate_per_second_in_pure_water": {"ωB97M-V": -0.9, "PBE0-D3(BJ)": -0.3, "r²SCAN-D4": 0.3, "LC-ωPBE-D3(BJ)": -2.6, "CCSD(T)": -2.4, "ωB97M-V in C-PCM": -1.7}}], "another_path": {"mechanism": "associative: the centre takes a new group, and the bond breaks afterwards", "points": ["the reactants' complex", {"point": "saddle 4", "what": "Between the two ends of its descents, Si2–O10 forms, H19 moves from O7 to O9 and H26 moves from O10 to O7.", "unstable_mode_per_cm": "669i", "that_mode_mostly_changes": ["O9–H19", "O7–H19"], "free_energy_at_25_C_kJ_per_mol": {"ωB97M-V": 90.2, "PBE0-D3(BJ)": 82.3, "r²SCAN-D4": 72.3, "LC-ωPBE-D3(BJ)": 89.3, "CCSD(T)": 101.4, "ωB97M-V in C-PCM": 95.0}, "energy_without_thermal_terms_by_ωB97M-V_kJ_per_mol": 33.8, "centre": "Si2", "centre's_charge": 1.54, "centre's_neighbours": [{"atoms": "Si2–Si5", "group": "SiH₂(Si), which leaves", "length_ang": 2.366, "bond_order": 0.84, "charge": 0.07}, {"atoms": "Si2–O1", "group": "OH", "length_ang": 1.704, "bond_order": 0.67, "charge": -0.88, "hydrogen_bonds_accepted": 1, "angle_from_the_leaving_atom": 124}, {"atoms": "Si2–O3", "group": "OH", "length_ang": 1.774, "bond_order": 0.57, "charge": -0.96, "hydrogen_bonds_accepted": 0, "angle_from_the_leaving_atom": 95}, {"atoms": "Si2–O4", "group": "OH", "length_ang": 1.711, "bond_order": 0.65, "charge": -0.88, "hydrogen_bonds_accepted": 1, "angle_from_the_leaving_atom": 118}, {"atoms": "Si2–O10", "group": "OH", "length_ang": 1.817, "bond_order": 0.49, "charge": -0.86, "hydrogen_bonds_accepted": 1, "angle_from_the_leaving_atom": 88}], "other_changing_bonds": [{"atoms": "O7–H19", "length_ang": 1.191, "bond_order": 0.44}, {"atoms": "O7–H26", "length_ang": 1.049, "bond_order": 0.61}, {"atoms": "O9–H19", "length_ang": 1.231, "bond_order": 0.4}, {"atoms": "O10–H26", "length_ang": 1.467, "bond_order": 0.22}]}, {"point": "intermediate 3", "what": "an adduct", "molecules": "Si₃H₉O₄⁻ + H₃O⁺ + 2 H₂O", "free_energy_at_25_C_kJ_per_mol": {"ωB97M-V": 89.1, "PBE0-D3(BJ)": 83.9, "r²SCAN-D4": 75.1, "LC-ωPBE-D3(BJ)": 90.5, "CCSD(T)": 98.4, "ωB97M-V in C-PCM": 93.7}, "energy_without_thermal_terms_by_ωB97M-V_kJ_per_mol": 24.5, "centre": "Si2", "centre's_charge": 1.54, "centre's_neighbours": [{"atoms": "Si2–Si5", "group": "SiH₂(Si), which leaves", "length_ang": 2.365, "bond_order": 0.84, "charge": 0.07}, {"atoms": "Si2–O1", "group": "OH", "length_ang": 1.71, "bond_order": 0.66, "charge": -0.88, "hydrogen_bonds_accepted": 1, "angle_from_the_leaving_atom": 123}, {"atoms": "Si2–O3", "group": "OH", "length_ang": 1.777, "bond_order": 0.57, "charge": -0.96, "hydrogen_bonds_accepted": 0, "angle_from_the_leaving_atom": 93}, {"atoms": "Si2–O4", "group": "OH", "length_ang": 1.719, "bond_order": 0.62, "charge": -0.85, "hydrogen_bonds_accepted": 1, "angle_from_the_leaving_atom": 121}, {"atoms": "Si2–O10", "group": "OH", "length_ang": 1.788, "bond_order": 0.53, "charge": -0.9, "hydrogen_bonds_accepted": 1, "angle_from_the_leaving_atom": 90}]}, {"point": "saddle 5", "what": "Between the two ends of its descents, Si2–Si5 breaks.", "unstable_mode_per_cm": "141i", "that_mode_mostly_changes": ["Si2–Si5"], "free_energy_at_25_C_kJ_per_mol": {"ωB97M-V": 97.7, "PBE0-D3(BJ)": 92.7, "r²SCAN-D4": 87.3, "LC-ωPBE-D3(BJ)": 111.0, "CCSD(T)": 111.2, "ωB97M-V in C-PCM": 105.8}, "energy_without_thermal_terms_by_ωB97M-V_kJ_per_mol": 39.0, "centre": "Si2", "centre's_charge": 1.79, "centre's_neighbours": [{"atoms": "Si2–Si5", "group": "SiH₂(Si), which leaves", "length_ang": 2.971, "bond_order": 0.38, "charge": -0.27}, {"atoms": "Si2–O1", "group": "OH", "length_ang": 1.681, "bond_order": 0.67, "charge": -0.86, "hydrogen_bonds_accepted": 1, "angle_from_the_leaving_atom": 83}, {"atoms": "Si2–O3", "group": "OH", "length_ang": 1.694, "bond_order": 0.63, "charge": -0.89, "hydrogen_bonds_accepted": 1, "angle_from_the_leaving_atom": 176}, {"atoms": "Si2–O4", "group": "OH", "length_ang": 1.675, "bond_order": 0.69, "charge": -0.88, "hydrogen_bonds_accepted": 1, "angle_from_the_leaving_atom": 85}, {"atoms": "Si2–O7", "group": "OH", "length_ang": 1.657, "bond_order": 0.75, "charge": -0.9, "hydrogen_bonds_accepted": 0, "angle_from_the_leaving_atom": 86}], "other_imaginary_modes_counted_as_real_per_cm": ["16i"]}, "intermediate 2", "saddle 3", "the products' complex"], "barrier_at_25_C_kJ_per_mol": {"ωB97M-V": 97.7, "PBE0-D3(BJ)": 92.7, "r²SCAN-D4": 87.3, "LC-ωPBE-D3(BJ)": 111.0, "CCSD(T)": 111.2, "ωB97M-V in C-PCM": 105.8}}, "net_reaction": {"about": "That bond's reaction with the neutral reagent, between separate molecules in the continuum with no explicit water, each at 1 mol/L but for water, which is pure. Against eight measured equilibria, ωB97M-V's net reactions are 28 kJ/mol (109%) too favourable for the four in which HF replaces a borate's OH, and 6 (47%) off on average for the rest.", "smiles": "O + O[Si](O)(O)[SiH2][SiH3] >> O[Si](O)(O)O + [SiH3][SiH3]", "free_energy_at_25_C_kJ_per_mol": {"ωB97M-V": -126.5, "PBE0-D3(BJ)": -107.1, "r²SCAN-D4": -121.6, "LC-ωPBE-D3(BJ)": -112.6, "CCSD(T)": -123.1, "ωB97M-V in C-PCM": -130.4}, "energy_without_thermal_terms_by_ωB97M-V_kJ_per_mol": -108.6}, "other_saddles_or_held_points": {"about": "These are the structures' own B3LYP-D4 energies, with no thermal terms, above the reactants' complex. None is on the paths above.", "list": [{"between": ["the reactants' complex", "intermediate 2"], "is_a_saddle": true, "energy_kJ_per_mol": 114.8, "changing_bonds_ang": ["Si–Si 3.08", "O–H 1.38", "O–H 1.09", "O–H 1.03", "O–H 1.51"]}]}, "starts_in_the_search": 8731, "series": ["Si(OH)₃ bound to a larger piece of Si or SiGe, in which what changes is the group that leaves", "Si(OH)₃–SiH₂SiH₃ with each etchant"], "structures_ang": {"the separate cluster": ["O 2.180 -1.442 1.028", "Si 0.736 -1.077 0.314", "O 0.755 -1.881 -1.124", "O -0.550 -1.657 1.159", "Si 0.355 1.218 0.075", "Si -1.816 1.580 -0.737", "H 2.415 -1.001 1.859", "H 1.518 -1.772 -1.714", "H -0.587 -2.600 1.388", "H 0.531 1.905 1.384", "H 1.355 1.771 -0.880", "H -2.069 3.025 -0.982", "H -2.816 1.085 0.245", "H -2.006 0.845 -2.016"], "the reactants' complex": ["O -0.272 1.445 0.271", "Si 1.058 0.683 -0.352", "O 2.389 1.480 0.169", "O 1.116 0.809 -1.988", "Si 1.042 -1.557 0.347", "Si -0.855 -2.713 -0.414", "O -1.189 0.017 -3.256", "O -0.168 1.794 3.016", "O 2.567 1.607 2.860", "O -2.566 0.806 -0.962", "H -1.163 1.210 -0.117", "H 2.533 1.524 1.153", "H -1.405 0.483 -4.079", "H 1.060 -1.613 1.837", "H 2.258 -2.268 -0.142", "H -0.833 -4.136 0.021", "H -2.095 -2.086 0.116", "H -0.921 -2.684 -1.900", "H -1.222 -0.927 -3.481", "H 0.329 0.507 -2.503", "H -0.318 1.663 2.050", "H -0.602 1.038 3.441", "H 2.870 0.768 3.239", "H 1.595 1.639 3.046", "H -2.201 0.472 -1.814", "H -3.005 0.041 -0.559"], "saddle 1": ["O 0.351 2.340 -0.402", "Si 1.068 0.832 -0.566", "O 2.717 1.239 -0.457", "O 1.130 0.207 -2.106", "Si 0.866 -0.656 1.223", "Si 1.604 -2.762 0.494", "O -2.940 0.768 1.065", "O -1.649 -2.170 -2.048", "O -1.303 2.836 1.770", "O -1.125 0.300 -0.954", "H 0.997 3.065 -0.385", "H 3.032 1.568 0.397", "H 2.029 0.185 -2.470", "H 1.778 -0.229 2.323", "H -0.499 -0.779 1.796", "H 1.629 -3.761 1.597", "H 0.724 -3.296 -0.581", "H 2.981 -2.652 -0.060", "H -2.426 1.534 1.424", "H -2.862 0.077 1.740", "H -0.928 -2.796 -1.876", "H -1.691 -2.107 -3.016", "H -0.714 2.724 0.987", "H -1.701 3.714 1.664", "H -1.287 -0.597 -1.332", "H -1.783 0.417 -0.226"], "intermediate 1": ["O 0.315 2.329 -0.348", "Si 0.905 0.762 -0.571", "O 2.591 1.140 -0.442", "O 1.062 0.166 -2.126", "Si 0.850 -0.748 1.224", "Si 1.669 -2.803 0.439", "O -2.841 0.797 1.011", "O -1.614 -2.067 -1.967", "O -1.396 2.990 1.713", "O -1.050 0.353 -0.931", "H 1.032 2.975 -0.253", "H 2.889 1.463 0.420", "H 1.983 0.149 -2.424", "H 1.759 -0.299 2.320", "H -0.492 -0.977 1.828", "H 1.794 -3.826 1.514", "H 0.767 -3.362 -0.606", "H 3.011 -2.622 -0.178", "H -2.417 1.612 1.382", "H -2.740 0.124 1.702", "H -0.932 -2.713 -1.719", "H -1.594 -2.052 -2.937", "H -0.780 2.821 0.961", "H -1.823 3.836 1.510", "H -1.234 -0.544 -1.322", "H -1.714 0.492 -0.198"], "saddle 2": ["O -0.575 0.972 -1.234", "Si 0.729 -0.032 -0.976", "O 1.843 1.254 -0.891", "O 0.955 -0.608 0.574", "Si -1.333 -2.207 -1.222", "Si -1.962 -3.676 0.511", "O 1.459 -0.828 -2.229", "O -0.937 3.396 0.057", "O 1.433 2.991 0.943", "O 1.109 1.156 2.697", "H -1.424 0.509 -1.307", "H 1.697 2.351 0.183", "H 0.405 -1.381 0.778", "H -1.076 -3.204 -2.334", "H -2.701 -1.702 -1.635", "H -2.490 -2.927 1.694", "H -3.007 -4.699 0.192", "H -0.793 -4.454 1.027", "H 1.044 -1.668 -2.480", "H 1.322 2.358 1.746", "H 1.081 0.431 2.026", "H -0.908 2.575 -0.490", "H -1.021 4.129 -0.573", "H 0.488 3.286 0.670", "H 2.776 1.008 -0.978", "H 1.885 0.972 3.250"], "intermediate 2": ["O -0.083 -3.486 0.803", "Si -0.451 -1.984 0.288", "O 0.583 -1.537 -0.879", "O -0.439 -1.004 1.604", "Si 2.221 1.335 -0.870", "Si 2.693 1.244 1.438", "O -1.960 -1.884 -0.351", "O -1.573 1.505 1.337", "O -0.955 1.766 -1.140", "O -2.329 -0.033 -2.350", "H 0.075 -4.192 0.157", "H 0.778 -0.578 -1.030", "H 0.377 -0.927 2.126", "H 3.331 0.451 -1.400", "H 2.794 2.697 -1.200", "H 4.096 1.486 1.904", "H 1.857 2.221 2.204", "H 2.334 -0.095 2.012", "H -2.272 -0.783 -1.712", "H -2.732 -2.159 0.168", "H -1.228 0.606 1.542", "H -2.529 1.461 1.499", "H 0.056 1.505 -1.154", "H -1.248 1.687 -0.156", "H -1.475 1.053 -1.671", "H -1.919 -0.356 -3.168"], "saddle 3": ["O -0.047 0.656 -1.245", "Si 1.445 0.073 -0.994", "O 2.391 1.411 -0.828", "O 1.573 -0.768 0.420", "Si -2.190 -1.553 -1.289", "Si -1.765 -2.897 0.600", "O 1.956 -0.952 -2.161", "O -0.817 2.148 0.710", "O 1.318 3.571 0.617", "O -0.169 0.332 2.413", "H -0.885 -0.140 -1.336", "H 1.261 4.378 0.081", "H 1.416 -1.726 0.410", "H -2.227 -2.600 -2.382", "H -3.668 -1.279 -1.117", "H -1.947 -2.118 1.867", "H -2.564 -4.148 0.797", "H -0.334 -3.340 0.629", "H 1.825 -0.710 -3.090", "H 1.810 2.921 0.065", "H -0.885 -0.303 2.579", "H -0.647 1.481 1.473", "H -0.610 1.596 -0.132", "H -0.045 2.824 0.743", "H 3.340 1.293 -0.665", "H 0.466 -0.149 1.836"], "the products' complex": ["O -1.122 -0.256 1.864", "Si -1.153 -0.008 0.256", "O -1.909 -1.328 -0.336", "O -1.970 1.383 -0.124", "Si 0.893 -2.692 -2.467", "Si 0.633 -3.721 -0.372", "O -0.578 3.800 -0.196", "O 0.572 1.442 3.103", "O 1.529 2.341 0.672", "O 0.317 0.161 -0.421", "H -0.544 0.355 2.395", "H -2.090 -1.377 -1.286", "H -2.857 1.508 0.248", "H 2.091 -1.812 -2.478", "H 1.085 -3.743 -3.503", "H 1.706 -4.739 -0.198", "H 0.735 -2.750 0.745", "H -0.676 -4.419 -0.291", "H 0.885 3.014 0.329", "H -0.526 4.122 -1.109", "H 0.131 2.168 3.570", "H 1.000 1.861 2.319", "H 2.416 2.672 0.466", "H 0.874 0.915 -0.103", "H -1.141 2.994 -0.240", "H -0.298 -1.890 -2.841"], "saddle 4": ["O -0.291 1.248 1.762", "Si 0.484 0.038 0.847", "O 0.755 -0.885 2.338", "O -0.509 -1.178 0.167", "Si 2.769 0.081 0.232", "Si 3.045 -1.449 -1.527", "O -1.862 0.906 -2.167", "O -2.994 1.555 1.339", "O -2.981 -0.388 -0.473", "O 0.140 1.001 -0.656", "H -0.211 1.082 2.714", "H 1.404 -1.598 2.268", "H -0.534 -1.963 0.733", "H 3.742 -0.301 1.301", "H 3.202 1.416 -0.277", "H 4.436 -1.507 -2.059", "H 2.689 -2.824 -1.077", "H 2.147 -1.108 -2.665", "H -2.517 0.258 -1.413", "H -1.666 0.380 -2.960", "H -3.435 1.388 2.186", "H -2.024 1.495 1.533", "H -2.132 -0.828 -0.175", "H -3.138 0.306 0.235", "H 0.462 1.911 -0.599", "H -0.980 0.967 -1.603"], "intermediate 3": ["O -0.309 1.185 1.826", "Si 0.542 0.152 0.761", "O 1.242 -0.812 2.080", "O -0.300 -1.261 0.261", "Si 2.670 0.689 -0.120", "Si 3.126 -0.906 -1.781", "O -2.307 0.415 -2.159", "O -3.030 0.915 1.601", "O -2.814 -0.995 -0.100", "O -0.225 0.963 -0.636", "H -0.096 1.005 2.754", "H 1.991 -0.393 2.526", "H -0.063 -2.031 0.799", "H 3.800 0.639 0.857", "H 2.734 2.028 -0.779", "H 4.443 -0.715 -2.451", "H 3.119 -2.278 -1.201", "H 2.080 -0.867 -2.840", "H -2.774 -0.493 -0.999", "H -2.037 -0.090 -2.942", "H -2.060 1.078 1.739", "H -3.380 0.674 2.472", "H -1.816 -1.203 0.066", "H -3.024 -0.271 0.600", "H -0.053 1.915 -0.656", "H -1.457 0.654 -1.678"], "saddle 5": ["O -0.538 0.897 -1.133", "Si 0.839 -0.068 -1.143", "O 1.872 1.267 -1.001", "O 1.260 -0.794 0.307", "Si -1.151 -2.265 -1.351", "Si -1.956 -2.973 0.747", "O 1.464 -0.669 -2.554", "O -0.708 2.401 1.034", "O 1.411 3.573 0.309", "O 0.252 0.563 2.535", "H -1.361 0.427 -1.335", "H 1.660 2.784 -0.244", "H 0.897 -1.684 0.430", "H -0.852 -3.582 -2.032", "H -2.459 -1.896 -2.020", "H -0.836 -3.430 1.629", "H -2.587 -1.830 1.476", "H -2.963 -4.079 0.782", "H 1.050 -1.491 -2.855", "H 1.282 4.305 -0.315", "H 0.957 0.868 3.128", "H -0.362 1.722 1.732", "H -0.799 1.853 0.192", "H 0.107 3.007 0.813", "H 2.816 1.054 -0.962", "H 0.705 0.040 1.831"]}, "run_times": ["search by a learned potential (OrbMol-v2) plus a model of solvation (26 atoms): 572 s on 32 vCPUs (AMD EPYC).", "convergence of saddles, with the descents to their ends, by B3LYP-D4 in C-PCM water, in PySCF, 6 runs (26 atoms): 417 to 687 s each on 8 vCPUs (AMD EPYC).", "relaxation of the lowest candidates by B3LYP-D4 in C-PCM water, in PySCF, 5 runs (26 atoms): 331 to 651 s each on 8 vCPUs (AMD EPYC).", "vibrations by B3LYP-D4 in C-PCM water, in PySCF, 11 runs (14 to 26 atoms): 141 to 847 s each on 16 vCPUs (AMD EPYC, Intel Xeon).", "def2-TZVPD single points in PySCF, in four functionals in SMD water, and in ωB97M-V also in C-PCM and a vacuum, 16 runs (3 to 26 atoms): 18 to 910 s each on 4 vCPUs (AMD EPYC, Intel Xeon).", "search by a learned potential (OrbMol-v2) plus a model of solvation, 2 runs (12 to 14 atoms): 148 to 287 s each on 16 vCPUs (AMD EPYC).", "relaxation of the lowest candidates by B3LYP-D4 in C-PCM water, in PySCF, 5 runs (3 to 14 atoms): 16 to 273 s each on 4 vCPUs (AMD EPYC).", "vibrations by B3LYP-D4 in C-PCM water, in PySCF, 4 runs (3 to 12 atoms): 7 to 235 s each on 4 vCPUs (AMD EPYC, Intel Xeon).", "search by a learned potential (OrbMol-v2) plus a model of solvation, 3 runs (3 to 9 atoms): 10 to 208 s each on 4 vCPUs (AMD EPYC)."]}